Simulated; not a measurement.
{"formula": "Zr6CoNi", "space_group": "I4/mmm", "property": "orbital make-up of the electronic states", "method": {"name": "r²SCAN, with Löwdin's projections of the states", "program": "our DFT code", "known_error": "In our tests on 61 crystals, our DFT code and VASP agreed within 0.05 eV on a centre and 1 point on a share nine times in ten, but another choice of orbitals often changes a share by 10 to 60% of itself, and typically moves a centre by 0.1 eV, or by 0.3 for an early metal's d and 0.7 for a metal's p."}, "notes": ["Our DFT code projects the states on free atoms' orbitals, made orthogonal by Löwdin's method, and our own script averages over energy, so counts and shares are approximate.", "A shell's centre is the mean energy of the middle 80% of its filled states, over all its element's atoms, and its marks are the means around their 10% and 90% points. Its count includes its share of the bonds, so a formally empty shell has one too.", "Energies are from the Fermi level, and states are counted down to −12 eV, or −17 for Zr 4d. A shell may have gaps between its marks, so its centre is a mean and needn't be a level. Weight in a distant band can pull a mark far out, and the centre too.", "Densities of states are of both spins, and are converged to about 5%, except beside narrow peaks and in dips. Those at the Fermi level are averaged over about 0.1 eV, so beside a steep edge they take in its tail.", "The rest of the states lies in shells that aren't named, such as most elements' outer s, or in no orbital, as between the atoms. Most metals' empty p shells aren't projected on, so their neighbours' counts and shares take in part of that weight.", "The remaining notes are on the crystal's structure and ground state.", "r²SCAN puts the magnetic metals Cr, Fe and Co too low in energy beside many of their compounds, so one that has been made can seem unstable, most of all where that element is among its competing phases.", "r²SCAN can give a metal moments that are too large, or that the real one lacks, and can choose the wrong order."], "caution": "The crystal's structure or ground state is in some doubt; see the notes after the results.", "values": {"filled_shells": {"Zr 4d": {"electrons_per_atom": 3.2, "centre_eV": -1.58, "lower_mark_eV": -3.3, "upper_mark_eV": -0.3}, "Co 3d": {"electrons_per_atom": 7.8, "centre_eV": -2.33, "lower_mark_eV": -3.6, "upper_mark_eV": -1.1}, "Ni 3d": {"electrons_per_atom": 8.8, "centre_eV": -2.25, "lower_mark_eV": -3.1, "upper_mark_eV": -1.0}}, "states_at_the_fermi_level_per_eV_per_atom": 0.67, "mean_states_per_eV_per_atom_in_ranges_from_the_fermi_level": {"−1.5 to 0 eV": 1.19, "−0.3 to 0 eV": 0.85, "0 to 0.3 eV": 0.71, "0 to 1.5 eV": 0.99}, "shares_at_the_fermi_level_percent": {"Zr 4d": 71, "Ni 3d": 7, "Co 3d": 5, "the rest": 17}, "states_at_the_fermi_level_per_eV_per_atom_of_its_element": {"Zr 4d": 0.64, "Co 3d": 0.25, "Ni 3d": 0.35}}, "structure": {"cell": {"a": 4.563, "c": 15.146}, "sites": [["Zr", "4e", 0, 0, 0.2496], ["Zr", "8g", 0, 0.5, 0.1056], ["Co", "2a", 0, 0, 0], ["Ni", "2b", 0, 0, 0.5]], "relaxed_in": "r²SCAN", "starting_structure": "a calculated one from the Alexandria database"}, "ground_state": {"method": "r²SCAN", "program": "our DFT code", "energy_above_hull_meV_per_atom": 51, "magnetic_order": "ferrimagnetic"}, "notes_on_the_results": {"notes": ["Within 1.5 eV of the Fermi level the density of states, per eV and atom and averaged over about 0.1 eV, is highest (1.46) at −0.60 eV. Within 1.5 eV of the Fermi level it is lowest (0.67) at the Fermi level.", "The remaining notes are on the crystal's structure and ground state.", "Another structure of this formula, one from OQMD in space group Amm2, lies 36 meV per atom below the crystal."]}, "run_times": {"this_property": ["Our DFT code, r²SCAN single point with density of states (8 atoms, 8×8×8 k-mesh, 15×15×15 k-mesh for the density of states, spin-polarised): 88 s on 16 vCPUs (Intel Xeon)."]}}